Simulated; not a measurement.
{"formula": "BaMo2(PO4)3", "space_group": "R-3c", "property": "Bader charges", "method": {"name": "r²SCAN+U (U = 2.7 eV on Mo), with Bader's analysis of the density", "program": "our DFT code", "known_error": "In our tests on over 100 crystals, our DFT code's and VASP's mean charges of an element differed by 0.01 e in the median, and by about 0.3 e at most, in perchlorates, where our DFT code's match a calculation with all the electrons."}, "notes": ["A Bader charge is not an oxidation state: in a salt it's usually smaller, and in an alloy it also counts how the atoms share the space.", "Our own script averages the atoms' charges, and gives any maximum of the density on a bond between two like atoms of a non-metal or metalloid to those atoms.", "Electrons between the atoms, as in an electride, count as an atom's unless the density has a maximum there.", "The remaining notes are on the crystal's structure and ground state.", "r²SCAN+U can choose the wrong magnetic order, or give one to a crystal that really has none."], "caution": "The crystal's structure or ground state is in some doubt; see the notes after the results.", "structure": {"cell": {"a": 8.637, "c": 23.912}, "sites": [["Ba", "6b", 0, 0, 0], ["Mo", "12c", 0, 0, 0.1507], ["P", "18e", 0.2872, 0, 0.25], ["O", "36f", 0.0248, 0.1946, 0.9057], ["O", "36f", 0.0473, 0.2168, 0.1979]], "relaxed_in": "r²SCAN+U (U = 2.7 eV on Mo)", "starting_structure": "a measured one from the Crystallography Open Database"}, "values": {"mean_charges_e": {"Ba": 1.72, "Mo": 2.33, "P": 3.9, "O": -1.51}, "mean_basin_volumes_Å3": {"Ba": 26.7, "Mo": 11.6, "P": 2.8, "O": 16.2}}, "ground_state": {"method": "r²SCAN+U", "program": "our DFT code", "energy_above_hull_meV_per_atom": 22, "magnetic_order": "ferromagnetic", "kind_of_order_is_decided_in_this_method": false}, "notes_on_the_results": {"notes": ["The remaining notes are on the crystal's structure and ground state.", "Its volume ends 6% larger than in the measured structure from which it began, which is beyond the usual error.", "The magnetic order is undecided, since the lowest states are too close to rank with confidence.", "In its magnetic order, a distortion strains the crystal by up to 0.7% and shifts atoms by up to 0.08 Å, which is averaged out in the structure that is given.", "The ground state's Fermi level lies about 0.2 eV below a gap of about 2.9 eV, with 2 holes between them for every 36 atoms.", "The crystal comes out as a metal with its U, which suits insulators: a U favours moments, and an order of charges or orbitals that would open a gap can be missed."]}, "run_times": {"this_property": ["Our DFT code, r²SCAN+U single point with Bader charges (36 atoms, 6×6×6 k-mesh, spin-polarised): 1.8 min on 16 vCPUs (AMD EPYC)."]}}